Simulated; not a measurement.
{"formula": "NaIO4", "space_group": "I4_1/a", "property": "the electronic and static permittivities, Born charges and optical vibrations at Γ", "method": {"name": "the dielectric response, starting from the crystal as relaxed in BLYP", "program": "our DFT code", "run_in": "BLYP", "as_run": ["Our DFT code calculated the response to a field and the vibrations at Γ by perturbation theory in BLYP, for the relaxed crystal."], "by_quantity": ["birefringence: BLYP, of the electrons alone, at long wavelengths; in size", "refractive index: BLYP, of the electrons alone, at long wavelengths"], "in_general": "Perturbation theory gives the electronic permittivity and, except in most magnets, the Born charges. Where it can't take the ground state's functional, another stands in. Harmonic vibrations give the ions' part. Against measurements, r²SCAN's electronic permittivity was typically 5% off (HSE06's 2%), at worst 31% high or 66% low, and the top frequency 3%. Across 120 crystals, r²SCAN's static permittivity was typically 4% off below 20, and 21% above. Our DFT code gives the electrons' response and force constants. A repeat uses VASP. Our own scripts take slopes where runs give only forces or Berry phases, impose symmetry and sum rules, find the modes, and apply Gonze and Lee's formulas."}, "notes": ["Our DFT code calculated the response to a field and the vibrations at Γ by perturbation theory in BLYP, for the relaxed crystal."], "values": {"electronic_permittivity": 3.03, "static_permittivity": 11.7, "refractive_index": 1.741, "birefringence": 0.051, "lowest_optical_vibration_at_Γ_in_cm⁻¹": 55, "highest_vibration_at_Γ_without_the_longitudinal_shift_in_cm⁻¹": 768, "highest_vibration_at_Γ_with_the_longitudinal_shift_in_cm⁻¹": 787}, "structure": {"origin_choice": 2, "cell": {"a": 5.481, "c": 12.645}, "sites": [["Na", "4a", 0, 0.25, 0.125], ["I", "4b", 0, 0.25, 0.625], ["O", "16f", 0.1485, 0.0145, 0.7027]], "relaxed_in": "BLYP", "starting_structure": "a measured one from the Crystallography Open Database"}, "notes_on_the_results": {"notes": ["Electronic permittivity ε∞, with the ions held: 2.97 in the plane of a and b and 3.15 along c, with a mean of 3.03. Well below the gap and above the vibrations, the mean gives a refractive index of 1.741, and the birefringence is 0.051, with the higher index for a field along c.", "Born charges in e, as means over directions: Na +1.33, I +3.39 (principal values +3.07, +3.07 and +4.02), O −1.18 (principal values −1.66, −1.00 and −0.88).", "Static permittivity, with the ions free and the cell held: 9.37 in the plane of a and b and 16.2 along c, with a mean of 11.7. Of the 8.63 that the ions add to the mean, 3.51 comes from the vibration at 55 cm⁻¹ (kinetic energy 89% Na), 2.90 from that at 105 cm⁻¹ (50% Na and 49% O) and 0.78 from that at 116 cm⁻¹ (56% O and 39% Na). The polar vibrations' mean frequency, weighted by what each adds and taken over inverse squares, is 76 cm⁻¹.", "Optical vibrations at Γ, without the longitudinal shift, run from 55 to 768 cm⁻¹, and number 33. The lowest one's kinetic energy is 89% Na, and the highest one's 84% O and 16% I. With the field that a long polar wave brings, the highest frequency in any direction is 787 cm⁻¹."]}, "run_times": {"this_calculation": ["Our DFT code, BLYP DFPT Γ-point phonons, permittivity and Born charges with their ground state (12 atoms, 75 k-points, 144-point k-mesh for the field's response in a reduced basis): 1.8 min on 16 vCPUs (AMD EPYC)."]}}